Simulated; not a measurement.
{"formula": "Li2CdGeF8", "space_group": "Cmmm", "property": "refractive index and optical absorption", "method": {"name": "r²SCAN by independent particles, moved to HSE06's gap, without excitons, local fields, phonons or spin–orbit coupling", "program": "dft", "known_error": "In our tests on 54 crystals with direct gaps over 1.2 eV, it missed the refractive index measured below the gap by 3% on average, while Abbe numbers were about a quarter too high, and absorption near the edge was often only half the measured."}, "notes": ["The onsets rest on HSE06's gap, which is too narrow in such halides, and leave out excitons, which lower a real edge and so take back part of that error. In our tests on five, that gap lay from 1.5 eV under the measured edge of absorption to 0.3 above it.", "Coordinates of k are in the reciprocal axes of the conventional cell.", "The remaining notes are on the crystal's structure and ground state.", "The gap of a halide in r²SCAN is typically 25 to 35% too narrow, by our tests."], "values": {"refractive_index_at_long_wavelengths": 1.45, "electronic_permittivity": 2.11, "refractive_index_at_589_nm": 1.46, "refractive_index_at_589_nm_by_polarisation": {"along a": 1.45, "along b": 1.47, "along c": 1.46}, "birefringence_at_long_wavelengths": 0.027, "birefringence_at_589_nm": 0.029, "abbe_number": 88, "onset_of_direct_absorption_at_1_per_μm_eV": 7.22, "onset_above_band_gap_eV": 0.83, "onset_of_direct_absorption_at_10_per_μm_eV": 7.88, "direct_absorption_at_589_nm_per_μm": 0, "efficiency_of_an_ideal_solar_cell_0.5_μm_thick_by_direct_absorption_percent": 0.0}, "structure": {"cell": {"a": 6.403, "b": 6.637, "c": 6.54}, "sites": [["Li", "4k", 0, 0, 0.2306], ["Cd", "2b", 0.5, 0, 0], ["Ge", "2c", 0.5, 0, 0.5], ["F", "4i", 0, 0.1853, 0], ["F", "4j", 0, 0.2324, 0.5], ["F", "8o", 0.3029, 0, 0.2989]], "relaxed_in": "r²SCAN", "starting_structure": "a calculated one from the Alexandria database"}, "ground_state": {"method": "r²SCAN", "program": "dft", "energy_above_hull_meV_per_atom": 68, "magnetic_order": "none"}, "notes_on_the_results": {"notes": ["Every transition is moved up by 1.41 eV, which makes the least direct gap 7.19 eV, as in HSE06. The band gap in HSE06 is 6.39 eV, and without phonons nothing is absorbed between the two.", "The transition across r²SCAN's least direct gap, at a point near k = (0, 0.22, 0), is weak: its Kane energy 2|p|²/m is 0.41 eV, as a mean over polarisations (0.00 along a, 1.2 along b and 0.00 along c). The first transition at that point whose mean Kane energy is 1 eV or more lies 0.83 eV higher.", "Some polarisation reaches 1 per μm at 7.19 eV, and at 7.37 eV all of them do, a spread of 0.18 eV. By axis, it is first reached at 7.37 eV along a, 7.19 eV along b and 7.36 eV along c.", "Up to 14 eV, the mean ε₂, smoothed by 0.1 eV, has peaks of 0.98 at 10.8 eV and 1.3 at 12.7 eV."]}, "run_times": {"this_property": ["HSE06 single point with band energies (12 atoms, 32 k-points, bands at 3 k-points): 11 s on 16 vCPUs (Intel Xeon).", "r²SCAN single point with independent-particle optics (12 atoms, 108 k-points, 83 bands, k·p interpolation between the k-points): 51 s on 4 vCPUs (Intel Xeon).", "r²SCAN single point with independent-particle optics (12 atoms, 108 k-points, 1 k-point for the optics, 24 empty bands): 16 s on 4 vCPUs (Intel Xeon).", "Together these used 7.4 vCPU-minutes."]}}